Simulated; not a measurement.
{"material": "Pbcn Mo₂C(010) on I4/mmm TiAl₃(101)", "family": "joints between two conductors", "design": {"substrate": "TiAl3", "film": "Mo2C", "fit": 1}, "method": "One abrupt interface between two stoichiometric slabs in vacuum, at 0 K, with the film strained to the substrate. Indices are on the axes of each space group's standard setting. Each crystal was relaxed beforehand in r²SCAN+rVV10 in VASP. The learned potential PET-MAD ranked its faces and endings, and with D3 chose the arrangement, and but for magnetic metals and some other magnets set the film's thinning and inner displacements and each slab's far face, which DFT holds as they are. r²SCAN+rVV10 in our DFT code (PAW, 480 eV, dipole correction) relaxed up to 6 Å on each side of the interface, and the same atoms of each slab alone, for up to three pairs of endings. The values are those of the pair with the highest work of separation less the cost of its two cuts, which is the potential's less what the bare slabs gain in DFT.", "check_against_measurements": {"summary": "The works were compared with published values for 30 pairs. The 6 pairs of solid elements, whose values rest on estimated surface energies, were 0.27 J/m² off (root mean square), but the 24 of a metal on a carbide, nitride or boride, mostly measured as liquid drops and then raised by 28% (the median by which the solid metals' calculated surface energies exceed their liquids' measured surface tensions), were 1.3 J/m² too high on average, and their differences hardly beat predicting none (1.15 against 1.26 J/m²). The work functions of 41 faces, nearly all of elements, were 0.31 eV off, and 0.11 eV too low on average. Works between other compounds, and the distance, are unchecked. About a fifth of the library was added after this comparison: most of its magnets, ordered alloys and semimetals, every crystal of over 24 atoms, and those with Pr, Nd or a noble gas.", "properties": {"work of separation": {"bar": "missed, with an error in a change of 1.18 J/m², against a bar of 0.45 and 1.44 for predicting no change", "least_change_taken_as_resolved": "1.45 J/m²"}, "contact potential": {"bar": "missed, with an error in a change of 0.41 eV, against a bar of 0.30 and 0.82 for predicting no change", "least_change_taken_as_resolved": "0.45 eV"}}}, "warnings": ["Nothing tests how far the two crystals would react in time, or whether this interface could be grown. Other faces, endings or oxygen contents can give very different values."], "substrate": {"formula": "TiAl3", "space_group": "I4/mmm", "lattice_lengths_A": [3.816, 3.816, 8.548], "face": "(101)", "cells_in_the_ending": 1, "outer_planes_before_relaxing": "Al, Ti at 0.9 Å, Al at 1.7 Å, Al at 2.6 Å", "on_the_relaxed_bare_face": "each element's outermost atom lies at a depth of 0.0 Å for Al and 0.8 Å for Ti", "bare_work_function_eV": 4.47}, "film": {"formula": "Mo2C", "space_group": "Pbcn", "lattice_lengths_A": [4.721, 6.046, 5.207], "face": "(010)", "cells_in_the_ending": 1, "outer_planes_before_relaxing": "Mo₂C, Mo₂C at 1.5 Å", "on_the_relaxed_bare_face": "each element's outermost atom lies at a depth of 0.0 Å for C and 0.2 Å for Mo", "note": "The lattice lengths are the unstrained crystal's, and the bare levels the strained film's.", "bare_work_function_eV": 4.4}, "fit": "3 cells of Mo₂C(010) on 4 of TiAl₃(101), with [001] along [11-1], in 71.4 Å² and 136 atoms; the film is strained by +1.3% and −4.4% in the plane and +1.7% along its normal", "values": {"work_of_separation_J_per_m2": 4.7, "shortest_distance_across_A": 1.96, "contact_potential_eV": -0.07}, "standard_errors": {"work_of_separation_J_per_m2": 0.1, "contact_potential_eV": 0.06, "shortest_distance_across_A": 0.02}, "definitions": {"work_of_separation_J_per_m2": "The energy to part the interface into two relaxed slabs, with the film still strained.", "shortest_distance_across_A": "The shortest distance between an atom of the substrate and one of the film.", "contact_potential_eV": "The film's work function less the substrate's, on the bare faces that join.", "standard_errors": "Rough allowances for tied endings, a field in a slab, charge in r²SCAN's bands or a semimetal's gap on the k-mesh. They aren't statistical, and leave out the method's own error."}, "search": ["the learned potential PET-MAD, with D3's dispersion, relaxed 32 placings of 4 pairs of endings, and has a work of separation of 4.63 J/m² for this one", "TiAl₃ ends, before relaxing and in one cell of its face, in Al, Ti at 0.9 Å, Al at 1.7 Å, Al at 2.6 Å", "Mo₂C ends, before relaxing and in one cell of its face, in Mo₂C, Mo₂C at 1.5 Å"], "other_endings": ["in the same DFT with Mo₂C ending in another arrangement of the same planes, which ranks 0.26 J/m² behind: contact potential −0.19 eV and work of separation 4.50 J/m², with a bare work function of 4.28 eV for Mo₂C and C–Al nearest across (its joined cell's furthest atom, of Al, moved 0.70 Å)", "in the same DFT with TiAl₃ ending in Al, Al at 0.9 Å, Ti at 1.7 Å, Al at 2.6 Å, which ranks 0.61 J/m² behind: contact potential +0.34 eV and work of separation 4.10 J/m², with a bare work function of 4.06 eV for TiAl₃ and C–Al nearest across (its joined cell's furthest atom, of Al, moved 1.13 Å)", "another pair of endings ties with the first, in this ranking or in the potential's alone, so its values could have come first"], "bonding": "shortest distance across 1.96 Å (C–Al, the film's atom first); contacts within 1.17 times their covalent radii and 0.7 Å of both atoms' shortest: C–Al 4.2 per nm² at 1.96–2.13 Å, C–Ti 4.2 per nm² at 2.18–2.23 Å, Mo–Al 15.4 per nm² at 2.45–3.10 Å, Mo–Ti 8.4 per nm² at 2.59–3.21 Å", "structure": {"cell_A": [[-1.908, 4.681, 0.0], [-13.355, -4.681, 0.0], [0.0, 0.0, 38.4]], "symbols": "Al Al Ti Al Al Al Ti Al Al Al Ti Al Al Al Ti Al Al Al Ti Al Al Al Ti Al Al Al Ti Al Al Al Ti Al Al Al Ti Al Al Al Ti Al Al Al Ti Al Al Al Ti Al Al Al Ti Al Al Al Ti Al Al Al Ti Al Al Al Ti Al Mo Mo C C Mo Mo Mo Mo C C Mo Mo Mo Mo C C Mo Mo Mo Mo C C Mo Mo Mo Mo C C Mo Mo Mo Mo C C Mo Mo Mo Mo C C Mo Mo Mo Mo C C Mo Mo Mo Mo C C Mo Mo Mo Mo C C Mo Mo Mo Mo C C Mo Mo Mo Mo C C Mo Mo", "substrate_atoms": 64, "positions_from_the_learned_potential_A": [[-7.63, -1.14, 6.74], [-7.63, 1.86, 7.48], [-9.54, 0.01, 8.32], [-7.63, -1.95, 9.25], [-7.63, 0.78, 10.09], [-5.73, -1.16, 10.95], [-9.54, 1.57, 11.81], [-7.63, -0.38, 12.68], [-7.63, 2.35, 13.55], [-9.58, 0.4, 14.39], [-7.63, -1.57, 15.25], [-7.65, 1.16, 16.06], [-5.76, -0.76, 16.94], [-9.37, 1.99, 17.92], [-11.24, 0.03, 18.74], [-5.27, -1.75, 19.62], [-3.82, -1.14, 6.74], [-3.82, 1.86, 7.48], [-5.73, 0.01, 8.32], [-5.73, 2.73, 9.25], [-3.82, 0.78, 10.09], [-3.82, 3.52, 10.95], [-5.72, 1.57, 11.81], [-3.82, -0.38, 12.68], [-3.82, 2.35, 13.55], [-5.71, 0.4, 14.39], [-5.72, 3.12, 15.25], [-3.76, 1.16, 16.09], [-3.75, 3.8, 16.96], [-5.76, 1.88, 17.69], [-7.75, 0.01, 19.04], [-4.17, 2.27, 19.61], [-1.91, 3.54, 6.74], [-13.36, -2.82, 7.48], [-1.91, 0.01, 8.32], [-1.91, 2.73, 9.25], [-13.36, -3.9, 10.09], [-13.36, -1.16, 10.95], [-1.91, 1.57, 11.81], [-1.91, 4.3, 12.68], [-13.35, -2.33, 13.55], [-1.89, 0.38, 14.39], [-1.87, 3.1, 15.28], [-13.4, -3.53, 16.14], [-13.41, -0.74, 17.07], [-1.87, 1.91, 18.01], [-3.73, -0.07, 18.52], [-13.25, -1.27, 19.7], [-11.45, -1.14, 6.74], [-9.54, -2.82, 7.48], [-13.36, 0.01, 8.32], [-11.45, -1.95, 9.25], [-11.45, 0.78, 10.09], [-9.54, -1.16, 10.95], [-11.45, -3.11, 11.81], [-11.45, -0.38, 12.68], [-9.54, -2.33, 13.55], [-13.34, 0.4, 14.44], [-11.47, -1.55, 15.34], [-11.48, 1.24, 16.25], [-9.47, -0.65, 16.91], [-11.76, -2.85, 18.04], [-2.32, 4.49, 19.2], [-9.6, -2.08, 19.11], [-2.55, 4.29, 31.41], [-3.75, 2.02, 31.4], [-2.2, 0.81, 31.66], [-14.28, -0.74, 30.11], [-1.41, 1.96, 30.0], [-2.97, -0.33, 30.0], [-3.94, 2.01, 28.55], [-2.36, 4.31, 28.55], [-13.33, -3.08, 28.5], [-3.15, 3.16, 26.97], [-3.01, -0.39, 26.99], [-1.39, 2.03, 26.99], [-2.35, 4.38, 25.47], [-3.95, 1.97, 25.45], [-2.2, 0.84, 25.48], [-14.28, -0.72, 23.97], [-1.42, 1.97, 23.88], [-3.0, -0.31, 23.92], [-3.95, 2.07, 22.46], [-2.32, 4.34, 22.45], [-13.34, -3.05, 22.31], [-3.09, 3.33, 20.87], [-2.95, -0.27, 21.02], [-1.57, 1.95, 20.87], [-7.0, 2.73, 31.41], [-8.2, 0.46, 31.4], [-6.65, -0.75, 31.66], [-5.38, 2.38, 30.11], [-5.87, 0.4, 30.0], [-7.43, -1.89, 30.0], [-8.39, 0.45, 28.55], [-6.81, 2.75, 28.55], [-4.42, 0.04, 28.5], [-7.6, 1.6, 26.97], [-7.46, -1.95, 26.99], [-5.84, 0.47, 26.99], [-6.79, 2.8, 25.46], [-8.4, 0.37, 25.48], [-6.64, -0.76, 25.49], [-5.41, 2.39, 23.94], [-5.88, 0.41, 23.92], [-7.38, -1.92, 23.88], [-8.35, 0.39, 22.48], [-6.85, 2.73, 22.41], [-4.45, 0.06, 22.44], [-7.64, 1.39, 20.8], [-7.53, -2.27, 20.78], [-5.82, 0.47, 20.92], [-11.45, 1.17, 31.41], [-12.65, -1.1, 31.4], [-11.1, -2.31, 31.66], [-9.83, 0.82, 30.11], [-10.32, -1.16, 30.0], [-11.88, -3.45, 30.0], [-12.85, -1.11, 28.55], [-11.26, 1.19, 28.55], [-8.87, -1.52, 28.5], [-12.05, 0.04, 26.97], [-11.91, -3.51, 26.99], [-10.29, -1.09, 26.99], [-11.24, 1.25, 25.47], [-12.86, -1.16, 25.45], [-11.12, -2.31, 25.49], [-9.81, 0.8, 23.98], [-10.29, -1.18, 23.95], [-11.89, -3.42, 23.88], [-12.88, -1.09, 22.43], [-11.31, 1.18, 22.54], [-8.79, -1.58, 22.38], [-12.07, 0.11, 20.79], [-11.8, -3.38, 20.82], [-10.38, -0.96, 21.16]], "relaxed_positions_A": [[-7.63, -1.14, 6.74], [-7.63, 1.86, 7.48], [-9.54, 0.01, 8.32], [-7.63, -1.95, 9.25], [-7.63, 0.78, 10.09], [-5.73, -1.16, 10.95], [-9.54, 1.57, 11.81], [-7.63, -0.38, 12.68], [-7.63, 2.35, 13.55], [-9.57, 0.4, 14.41], [-7.63, -1.56, 15.28], [-7.65, 1.18, 16.09], [-5.76, -0.75, 17.0], [-9.41, 2.02, 17.93], [-11.28, 0.06, 18.76], [-5.3, -1.72, 19.64], [-3.82, -1.14, 6.74], [-3.82, 1.86, 7.48], [-5.73, 0.01, 8.32], [-5.73, 2.73, 9.25], [-3.82, 0.78, 10.09], [-3.82, 3.52, 10.95], [-5.72, 1.57, 11.81], [-3.82, -0.38, 12.68], [-3.82, 2.35, 13.55], [-5.71, 0.39, 14.41], [-5.71, 3.12, 15.29], [-3.75, 1.16, 16.13], [-3.74, 3.83, 17.03], [-5.76, 1.89, 17.74], [-7.84, 0.04, 19.13], [-4.18, 2.29, 19.68], [-1.91, 3.54, 6.74], [-13.36, -2.82, 7.48], [-1.91, 0.01, 8.32], [-1.91, 2.73, 9.25], [-13.36, -3.9, 10.09], [-13.36, -1.16, 10.95], [-1.91, 1.57, 11.81], [-1.91, 4.3, 12.68], [-13.35, -2.33, 13.55], [-1.89, 0.38, 14.41], [-1.88, 3.1, 15.3], [-13.4, -3.52, 16.15], [-13.4, -0.72, 17.09], [-1.87, 1.95, 18.03], [-3.73, -0.05, 18.6], [-13.22, -1.31, 19.74], [-11.45, -1.14, 6.74], [-9.54, -2.82, 7.48], [-13.36, 0.01, 8.32], [-11.45, -1.95, 9.25], [-11.45, 0.78, 10.09], [-9.54, -1.16, 10.95], [-11.45, -3.11, 11.81], [-11.45, -0.38, 12.68], [-9.54, -2.33, 13.55], [-13.34, 0.39, 14.45], [-11.47, -1.56, 15.34], [-11.47, 1.24, 16.24], [-9.5, -0.66, 16.94], [-11.71, -2.79, 18.02], [-2.3, 4.54, 19.3], [-9.61, -2.06, 19.18], [-2.57, 4.31, 31.48], [-3.77, 2.04, 31.47], [-2.22, 0.83, 31.73], [-14.3, -0.72, 30.18], [-1.43, 1.98, 30.07], [-2.99, -0.31, 30.07], [-3.96, 2.03, 28.62], [-2.38, 4.33, 28.62], [-13.34, -3.06, 28.57], [-3.17, 3.18, 27.04], [-3.02, -0.37, 27.06], [-1.4, 2.05, 27.06], [-2.36, 4.39, 25.54], [-3.97, 1.98, 25.53], [-2.21, 0.85, 25.55], [-14.28, -0.71, 24.04], [-1.44, 1.99, 23.94], [-3.0, -0.29, 23.96], [-3.97, 2.09, 22.54], [-2.33, 4.35, 22.53], [-13.35, -3.04, 22.38], [-3.12, 3.35, 20.93], [-2.97, -0.22, 21.07], [-1.57, 1.98, 20.95], [-7.02, 2.75, 31.48], [-8.22, 0.48, 31.47], [-6.67, -0.73, 31.73], [-5.39, 2.4, 30.18], [-5.88, 0.42, 30.07], [-7.44, -1.87, 30.07], [-8.41, 0.47, 28.62], [-6.83, 2.77, 28.62], [-4.44, 0.06, 28.57], [-7.62, 1.62, 27.04], [-7.47, -1.93, 27.06], [-5.85, 0.49, 27.06], [-6.81, 2.84, 25.55], [-8.42, 0.39, 25.55], [-6.66, -0.73, 25.55], [-5.44, 2.41, 24.01], [-5.92, 0.44, 23.96], [-7.41, -1.9, 23.96], [-8.34, 0.42, 22.54], [-6.88, 2.76, 22.47], [-4.48, 0.08, 22.5], [-7.65, 1.44, 20.85], [-7.55, -2.19, 20.86], [-5.83, 0.5, 20.96], [-11.47, 1.19, 31.48], [-12.67, -1.08, 31.47], [-11.12, -2.29, 31.73], [-9.84, 0.84, 30.18], [-10.33, -1.14, 30.07], [-11.89, -3.43, 30.07], [-12.86, -1.09, 28.62], [-11.28, 1.21, 28.62], [-8.89, -1.5, 28.57], [-12.07, 0.06, 27.04], [-11.93, -3.49, 27.06], [-10.31, -1.07, 27.06], [-11.25, 1.27, 25.54], [-12.87, -1.14, 25.53], [-11.12, -2.29, 25.56], [-9.81, 0.82, 24.03], [-10.32, -1.15, 24.0], [-11.89, -3.4, 23.94], [-12.9, -1.08, 22.48], [-11.33, 1.19, 22.6], [-8.8, -1.56, 22.46], [-12.06, 0.12, 20.82], [-11.83, -3.42, 20.87], [-10.41, -0.99, 21.23]], "largest_force_eV_per_A": 0.075}, "run_times": ["structure search with the learned potential PET-MAD and D3 (136 atoms): 247 s on 16 vCPUs (AMD EPYC).", "r²SCAN+rVV10 relaxation of a slab in our DFT code, 7 runs (64 to 136 atoms): 40 to 478 s each on 16 vCPUs (AMD EPYC, Intel Xeon).", "r²SCAN+rVV10 single point of a slab in our DFT code, 7 runs (64 to 136 atoms): 29 to 255 s each on 16 vCPUs (AMD EPYC, Intel Xeon)."]}